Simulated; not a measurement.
{"formula": "ZrMo2O8", "space_group": "P-31c", "property": "dielectric response", "method": {"name": "r²SCAN perturbation theory for the field, and r²SCAN+rVV10 finite displacements for the vibrations, at 0 K", "program": "dft", "known_error": "In our tests against measurements, in r²SCAN, electronic permittivities under 5, in transition metals' compounds, were typically 10% off (4 crystals), and static ones under 20 were 4% off (85, mostly measured at room temperature)."}, "notes": ["The indices and the reflectance, at normal incidence, hold well below the gap and above the vibrations, and the polarisability is by Clausius and Mossotti's relation. A single permittivity is a mean over directions, and the single index and the reflectance follow from the mean electronic permittivity. The principal indices are listed lowest first, and the birefringence is their spread.", "Tensors have x along a and y in the plane of a and b, and a Born tensor is that of the atom at its site's listed position, with a row for each direction of the field. An element's sites are numbered in the structure's order.", "The listed frequencies are harmonic, at Γ and transverse, with each degenerate set given once, and a negative one is imaginary. Stability away from Γ wasn't calculated.", "The remaining notes are on the crystal's structure and ground state.", "A real form can lie above another if it is made at high pressure or temperature. DFT can also misrank two forms, as r²SCAN puts rutile above anatase, and hcp Co above bcc.", "In a wide-gap oxide of Ti, V, Nb, Ta, Mo or W, the gap in r²SCAN+rVV10 is typically 0 to 15% below the measured edge of absorption, by our tests."], "caution": "Some of these results are doubtful; see the notes after them.", "values": {"static_permittivity": 12.5, "electronic_permittivity": 3.91, "ionic_permittivity": 8.63, "refractive_index": 1.98, "principal_refractive_indices": [1.884, 2.022, 2.022], "birefringence": 0.139, "reflectance_below_the_gap": 0.108, "electronic_polarisability_Å3_per_formula_unit": 19.8, "static_permittivity_tensor": [[15.0, 0, 0], [0, 15.0, 0], [0, 0, 7.61]], "electronic_permittivity_tensor": [[4.09, 0, 0], [0, 4.09, 0], [0, 0, 3.55]], "born_charges_e": [{"site": "Zr1", "mean": 7.37, "tensor": [[8.02, -0.54, 0], [0.54, 8.02, 0], [0, 0, 6.08]]}, {"site": "Zr2", "mean": 7.46, "tensor": [[8.18, 0.28, 0], [-0.28, 8.18, 0], [0, 0, 6.01]]}, {"site": "Mo", "mean": 4.76, "tensor": [[5.19, 0, -0.15], [-0.04, 4.97, -0.17], [0.66, 0.36, 4.12]]}, {"site": "O1", "mean": -2.39, "tensor": [[-2.09, 1.8, 1.05], [1.67, -3.55, -1.61], [0.87, -1.21, -1.52]]}, {"site": "O2", "mean": -1.29, "tensor": [[-0.9, 0.04, -0.35], [0.04, -0.56, -0.21], [-0.53, -0.27, -2.41]]}, {"site": "O3", "mean": -2.44, "tensor": [[-2.05, -1.85, 0.76], [-1.84, -3.9, 1.3], [0.74, 1.16, -1.36]]}, {"site": "O4", "mean": -2.36, "tensor": [[-1.7, -1.33, 1.04], [-1.44, -3.54, 2.01], [0.72, 1.43, -1.85]]}], "infrared_active_frequencies_cm-1": [44, 56, 83, 95, 100, 106, 108, 123, 140, 145, 146, 159, 162, 172, 189, 207, 212, 214, 229, 246, 247, 252, 269, 274, 274, 282, 286, 300, 302, 314, 317, 329, 348, 357, 371, 376, 385, 749, 751, 756, 760, 764, 870, 889, 922, 986, 995, 996, 1001], "permittivity_that_each_adds": [0.0, 0.1, 0.01, 0.0, 0.0, 0.01, 0.05, 0.12, 0.02, 0.03, 0.0, 0.02, 0.02, 0.03, 0.08, 0.03, 0.87, 3.66, 0.22, 0.24, 0.03, 0.03, 0.01, 0.02, 0.03, 0.04, 0.0, 0.39, 0.05, 0.0, 0.05, 0.01, 0.28, 0.05, 0.07, 0.06, 0.0, 0.29, 1.33, 0.0, 0.04, 0.01, 0.32, 0.0, 0.0, 0.0, 0.0, 0.0, 0.01], "other_optical_frequencies_cm-1": [-21, 54, 58, 61, 62, 64, 85, 91, 96, 99, 104, 110, 110, 113, 124, 151, 153, 154, 154, 162, 163, 165, 165, 171, 179, 186, 187, 190, 195, 208, 211, 225, 227, 243, 252, 257, 268, 268, 278, 281, 282, 288, 308, 309, 310, 311, 312, 326, 333, 340, 348, 351, 352, 354, 359, 365, 372, 378, 381, 401, 421, 747, 758, 760, 763, 766, 768, 769, 890, 921, 945, 953, 983, 986, 996, 1001, 1006, 1013, 1014, 1017, 1021], "highest_polar_longitudinal_frequency_cm-1": 1021}, "structure": {"cell": {"a": 10.121, "c": 11.394}, "sites": [["Zr", "2b", 0, 0, 0], ["Zr", "4f", "1/3", "2/3", 0.03], ["Mo", "12i", 0.0168, 0.343, 0.6534], ["O", "12i", 0.0049, 0.1699, 0.1054], ["O", "12i", 0.052, 0.3647, 0.8007], ["O", "12i", 0.1623, 0.4956, 0.1314], ["O", "12i", 0.1611, 0.5001, 0.5723]], "relaxed_in": "r²SCAN+rVV10", "starting_structure": "a calculated one from the Materials Project"}, "ground_state": {"method": "r²SCAN+rVV10", "program": "dft", "energy_above_hull_meV_per_atom": 29, "magnetic_order": "none"}, "notes_on_the_results": {"notes": ["Of the 8.63 that the ions add to the mean permittivity, 3.66 comes from the vibration at 214 cm⁻¹ (kinetic energy 52% Zr and 44% O), 1.33 from that at 751 cm⁻¹ (78% O and 21% Mo) and 0.87 from that at 212 cm⁻¹ (77% O and 20% Zr).", "The lowest optical vibration's kinetic energy is 56% O, 26% Zr and 18% Mo, and the highest one's 89% O and 11% Mo.", "The lowest frequency is too near zero to tell whether the crystal would distort, since for such a vibration a real one under 25 cm⁻¹ can't be told from an imaginary one.", "By site, the lowest vibration's kinetic energy is 27% O2, 18% Mo, 15% O1, 14% Zr1 and 12% Zr2.", "The structure's symmetry forbids piezoelectricity.", "The remaining notes are on the crystal's structure and ground state.", "The crystal lies 29 meV per atom above another structure of this formula, a measured one (COD 1540280) in space group C2/c."]}, "run_times": {"this_property": ["r²SCAN+rVV10 finite-difference Γ-point phonons with their ground state (66 atoms, 12 k-points): 19 s on one H100 GPU.", "r²SCAN DFPT permittivity and Born charges with their ground state (66 atoms, 12 k-points, further k-points of its own for the field's response): 5 s on one H100 GPU.", "Together these used 25 s of an H100."]}}